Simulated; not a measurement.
{"fragment": "CH3C(O)O", "formula": "C2H3O2", "face": "Mo(110)", "about": "Part of a network of reactions for the thermal atomic layer deposition of Mo on itself. The slab was cut from the crystal at rev-vdW-DF2's lattice (a = 3.149 Å), and is 6.7 Å thick, with its lowest 50% of atoms held. In rev-vdW-DF2's tests of this slab with Cl, CO and an adatom, a finer k-mesh than the energies' moved an energy of adsorption by up to 0.03 eV (1.5%), a wider cell (where the site was the same) by 0.02 eV (0.8%), and more held layers by 0.02 eV (0.9%), where the percentages are of those energies' mean size. ", "method": "Plane-wave PAW DFT. rev-vdW-DF2 made the structures and vibrations, from starts that learned potentials proposed, and r²SCAN+rVV10, optB88-vdW and RPBE are single points on those structures. optB88-vdW is close kin to rev-vdW-DF2, so their agreement shows little, and RPBE has no dispersion, so it binds large fragments too weakly. A star marks what is adsorbed. Each fragment is alone in its cell on a clean face, where a film that grows is crowded and rough. Energies are electronic, with no zero-point energy unless they say so. The slab is Mo64, with its lowest 32 atoms held, in a cell of 1.12 nm² by 25 Å, with a dipole correction. Its k-mesh is 2×2 shifted for structures and 3×3 for energies, which are extrapolated from a Gaussian smearing of 0.2 eV. Each energy had a search for lower electronic states. rev-vdW-DF2's also tested for a magnet, and the other methods have spin only where it found one. Free molecules and solids were relaxed in rev-vdW-DF2 too, in cells and meshes of their own, and each method has one cutoff for them and the slab. Atoms count as bonded within 1.22 times the sum of their covalent radii plus 0.1 Å, and hollows of different stacking aren't told apart. Wavenumbers are with the slab held still, so by the reduced mass the stretch of a bond to one of its atoms is too low, by up to about half where that atom is much the lighter.", "search": "The learned potential PET-MAD relaxed 112 starts, which were made by docking it at random sites. It then tried 64 changes to the lowest. Another learned potential relaxed 144 more starts. DFT relaxed 5 of the proposed structures.", "known_errors": ["Against 9 binding energies of H, O and small molecules on Ru, Rh and Ir, derived from measurements, the mean absolute error was 0.33 eV (29% of the mean size) in rev-vdW-DF2, 0.49 (43%) in r²SCAN+rVV10, 0.33 (29%) in optB88-vdW and 0.29 (25%) in RPBE. In rev-vdW-DF2, all of them were too strong. RPBE's error is mostly that of NH₃ and two alkanes, which it binds too weakly or not at all. In rev-vdW-DF2, 7 differences between them of over 0.2 eV (0.61 on average) were 25% off, and 100% had the right sign. So rev-vdW-DF2 missed our pass mark (0.2 eV and 25%, with differences under 50% off and 85% right in sign). Trends between faces are barely tested. No measured case had a halogen, a precursor or a large ligand, or was on Mo or a compound.", "A random 75 early fragments were searched again, about three times as hard and from another seed. In rev-vdW-DF2 that found a state over 0.1 eV lower (3% of a mean formation energy) in 6 of them, by at most 0.8 eV. The larger ones among them had had about 50 to 65 starts on PET-MAD, where later ones have 112."], "first_starts_that_became_something_else_on_PET-MAD": {"CH3* + CO2*": 1}, "formation_energy_eV": {"reaction": "2 CH4(g) + 2 H2O(g) → CH3C(O)O* + 4.5 H2(g)", "rev-vdW-DF2": 0.14, "r²SCAN+rVV10": 0.25, "optB88-vdW": 0.03, "RPBE": 1.58, "range": "1.55 eV, 310% of their mean size (0.22 eV without RPBE)", "signs": "too near zero to tell"}, "in_rev-vdW-DF2": {"bonded": "C to 2 Mo; O to 2 Mo (×2)", "bonds_to_the_slab_Å": {"C5–Mo(s)": [2.27, 2.67], "O6–Mo(s)": [2.14, 2.17], "O7–Mo(s)": [2.15, 2.15]}, "own_bonds_Å": {"C1–H2": 1.1, "C1–H3": 1.1, "C1–H4": 1.1, "C1–C5": 1.5, "C5–O6": 1.38, "C5–O7": 1.37}, "bader_charge_e": -1.26, "bader_charges_e": {"C1": 0.05, "H2": 0.03, "H3": 0.02, "H4": 0.03, "C5": 0.83, "O6": -1.1, "O7": -1.11}, "work_function_eV": {"clean": 4.84, "with_it": 4.54}, "d_band_centre_of_the_bonded_atoms_when_clean_eV": -0.21, "largest_move_of_a_slab_atom_Å": 0.13, "wavenumbers_cm-1": "110 134 190 204 239 304 320 489 525 584 762 931 1007 1107 1178 1351 1419 1422 2930 3014 3049", "poses_and_their_eV_above_it_on_the_structures_mesh": [["C to 2 Mo; O to 2 Mo (×2)", 0.0], ["C to 2 Mo; O to 2 Mo; O to 3 Mo", 0.14], ["O to 1 Mo (×2)", 0.26], ["O to 1 Mo; O to 2 Mo", 0.31], ["C to 2 Mo; O to 3 Mo; O to 2 Mo", 0.32]], "structure_Å": "C1 0.00 0.00 3.25; H2 -0.90 -0.63 3.35; H3 0.89 -0.64 3.32; H4 0.02 0.73 4.08; C5 -0.01 0.74 1.94; O6 1.14 1.46 1.68; O7 -1.19 1.39 1.66; Mo(s) -0.97 0.01 0.02; Mo(s) 1.83 0.18 0.10; Mo(s) 0.91 2.83 0.02; Mo(s) -1.87 2.70 0.10"}, "run_times": ["a search for a fragment's poses with the learned potential PET-MAD (71 atoms): 276 s on 16 vCPUs (AMD EPYC).", "relaxations with a learned potential, and not DFT (71 atoms): 16 s on one shared H100.", "rev-vdW-DF2 relaxation of a slab, 6 runs (64 to 71 atoms): 29 to 278 s each on 16 vCPUs (AMD EPYC).", "rev-vdW-DF2 single point on a slab, with a search for lower electronic states, 3 runs (64 to 71 atoms): 20 to 396 s each on 16 vCPUs (AMD EPYC).", "r²SCAN+rVV10 single point on a slab, with a search for lower electronic states, 2 runs (64 to 71 atoms): 166 to 237 s each on 16 vCPUs (AMD EPYC).", "optB88-vdW single point on a slab, with a search for lower electronic states, 2 runs (64 to 71 atoms): 41 to 75 s each on 16 vCPUs (AMD EPYC).", "RPBE single point on a slab, with a search for lower electronic states, 2 runs (64 to 71 atoms): 45 to 59 s each on 16 vCPUs (AMD EPYC).", "rev-vdW-DF2 force constants of an adsorbate by finite differences in the DFT code, 2 runs (71 atoms): 324 to 451 s each on 16 vCPUs (AMD EPYC)."]}